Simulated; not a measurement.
{"formula": "C11H15FN2O5", "space_group": "C2", "property": "orbital make-up of the electronic states", "method": {"name": "r²SCAN+rVV10, with Löwdin's projections of the states", "program": "our DFT code", "known_error": "In our tests on 61 crystals, our DFT code and VASP agreed within 0.05 eV on a centre and 1 point on a share nine times in ten, but another choice of orbitals often changes a share by 10 to 60% of itself, and typically moves a centre by 0.1 eV, or by 0.3 for an early metal's d and 0.7 for a metal's p."}, "notes": ["Our DFT code projects the states on free atoms' orbitals, made orthogonal by Löwdin's method, and our own script averages over energy, so counts and shares are approximate.", "A shell's centre is the mean energy of the middle 80% of its filled states, over all its element's atoms, and its marks are the means around their 10% and 90% points. Its count includes its share of the bonds, so a formally empty shell has one too.", "Energies are from the valence-band top, and states are counted down to −12 eV. A shell may have gaps between its marks, so its centre is a mean and needn't be a level. Weight in a distant band can pull a mark far out, and the centre too.", "The shares of the highest filled and the lowest empty state are means over any states that are degenerate with them. Those within 0.3 eV can differ, since a flatter band nearby can outweigh that state.", "The rest of the states lies in shells that aren't named, such as most elements' outer s, or in no orbital, as between the atoms.", "The remaining notes are on the crystal's structure and ground state.", "In a crystal of molecules, the gap in r²SCAN+rVV10 was typically 35 to 45% narrower than by G₀W₀ in our tests."], "caution": "Some of these results are doubtful; see the notes after them.", "structure": {"cell": {"a": 20.695, "b": 5.5, "c": 13.211, "beta": 126.91}, "sites": [["C", "4c", 0.0446, 0, 0.3335], ["C", "4c", 0.0657, 0.1194, 0.2606], ["C", "4c", 0.0932, 0.5258, 0.664], ["C", "4c", 0.0993, 0.7459, 0.9927], ["C", "4c", 0.1247, 0.0341, 0.2557], ["C", "4c", 0.1396, 0.3424, 0.6454], ["C", "4c", 0.1521, 0.703, 0.3953], ["C", "4c", 0.1864, 0.6904, 0.1014], ["C", "4c", 0.2276, 0.7242, 0.3083], ["C", "4c", 0.2262, 0.5255, 0.0617], ["C", "4c", 0.2276, 0.4131, 0.7126], ["H", "4c", 0.0317, 0.4602, 0.6187], ["H", "4c", 0.058, 0.864, 0.6139], ["H", "4c", 0.0651, 0.5782, 0.9526], ["H", "4c", 0.0714, 0.8578, 0.025], ["H", "4c", 0.0884, 0.7382, 0.4694], ["H", "4c", 0.0974, 0.8448, 0.9193], ["H", "4c", 0.1111, 0.3253, 0.5441], ["H", "4c", 0.1219, 0.5508, 0.7651], ["H", "4c", 0.1414, 0.1271, 0.2021], ["H", "4c", 0.1365, 0.1648, 0.6786], ["H", "4c", 0.1947, 0.3512, 0.0318], ["H", "4c", 0.2107, 0.9931, 0.8592], ["H", "4c", 0.223, 0.6039, -0.0168], ["H", "4c", 0.2311, 0.5953, 0.6836], ["H", "4c", 0.2329, 0.1183, 0.6059], ["O", "4c", 0.0105, 0.0612, 0.6609], ["O", "4c", 0.0923, 0.7504, 0.6087], ["O", "4c", 0.1918, 0.5689, 0.2034], ["O", "4c", 0.1884, 0.5183, 0.4531], ["O", "4c", 0.2275, 0.9165, 0.1526], ["N", "4c", 0.0936, 0.8041, 0.4012], ["N", "4c", 0.1661, 0.8273, 0.3187], ["F", "4c", 0.0255, 0.3228, 0.199]], "relaxed_in": "r²SCAN+rVV10", "starting_structure": "a measured one from the Crystallography Open Database"}, "values": {"filled_shells": {"C 2p": {"electrons_per_atom": 2.5, "centre_eV": -5.29, "lower_mark_eV": -9.2, "upper_mark_eV": -2.1}, "H 1s": {"electrons_per_atom": 0.6, "centre_eV": -5.11, "lower_mark_eV": -9.1, "upper_mark_eV": -2.3}, "O 2p": {"electrons_per_atom": 4.6, "centre_eV": -3.55, "lower_mark_eV": -8.0, "upper_mark_eV": -0.8}, "N 2p": {"electrons_per_atom": 3.3, "centre_eV": -5.78, "lower_mark_eV": -10.6, "upper_mark_eV": -1.1}, "F 2p": {"electrons_per_atom": 5.2, "centre_eV": -6.16, "lower_mark_eV": -9.5, "upper_mark_eV": -3.6}}, "shares_within_0.3_eV_of_the_valence_band_top_percent": {"C 2p": 37, "O 2p": 33, "N 2p": 20, "F 2p": 7, "H 1s": 1, "the rest": 2}, "shares_within_0.3_eV_of_the_conduction_band_bottom_percent": {"C 2p": 64, "N 2p": 15, "O 2p": 13, "H 1s": 1, "F 2p": 1, "the rest": 5}, "shares_of_the_highest_filled_state_percent": {"C 2p": 36, "O 2p": 31, "N 2p": 24, "F 2p": 7, "H 1s": 1, "the rest": 2}, "shares_of_the_lowest_empty_state_percent": {"C 2p": 63, "N 2p": 15, "O 2p": 13, "H 1s": 2, "F 2p": 1, "the rest": 6}}, "ground_state": {"method": "r²SCAN+rVV10", "program": "our DFT code", "energy_above_hull_meV_per_atom": 236, "magnetic_order": "none"}, "notes_on_the_results": {"notes": ["What a shell has below the lowest energy that is counted, as in the 2s bands of N, O and F, is left out, so its count can be short. That limit may run through a band here, so the marks and centres of N 2p may depend on it.", "The remaining notes are on the crystal's structure and ground state.", "Its volume ends 6% smaller than in the measured structure from which it began. The calculation leaves out thermal and zero-point expansion."]}, "run_times": {"this_property": ["Our DFT code, r²SCAN+rVV10 single point with density of states (68 atoms, 5×5×5 k-mesh, 11×11×11 k-mesh for the density of states): 17 min on 16 vCPUs (Intel Xeon)."]}}